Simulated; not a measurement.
{"formula": "La2FeC2", "space_group": "C2/m", "property": "band gap", "method": {"name": "HSE06, without phonons or spin–orbit coupling", "program": "dft", "known_error": "In our tests HSE06 closed several narrow gaps, of up to 0.3 eV, and an optical one of 0.75 eV. A zero can also be false where the real crystal has a lower symmetry."}, "notes": ["The remaining notes are on the crystal's structure and ground state.", "r²SCAN puts the magnetic metals Cr, Fe and Co too low in energy beside many of their compounds, so one that has been made can seem unstable, most of all where that element is among its competing phases.", "r²SCAN can give a metal moments that are too large, or that the real one lacks, and can choose the wrong order."], "values": {"band_gap_eV": 0.0}, "structure": {"cell": {"a": 11.369, "b": 5.478, "c": 7.026, "beta": 123.56}, "sites": [["La", "4i", 0.0472, 0, 0.2918], ["La", "4i", 0.3105, 0, 0.879], ["Fe", "4i", 0.3716, 0, 0.3692], ["C", "4i", 0.1843, 0, 0.1081], ["C", "4i", 0.4896, 0, 0.6951]], "relaxed_in": "r²SCAN", "starting_structure": "a calculated one from the Alexandria database"}, "ground_state": {"method": "r²SCAN", "program": "dft", "energy_above_hull_meV_per_atom": 64, "band_gap_eV": 0.0, "magnetic_order": "antiferromagnetic"}, "run_times": {"this_property": ["HSE06 single point with band energies (20 atoms, 48 k-points, bands at 14 k-points, spin-polarised): 2.4 min on 16 vCPUs (Intel Xeon).", "HSE06 single point (20 atoms, 48 k-points, spin-polarised): 65 s on 16 vCPUs (Intel Xeon).", "Together these used 56 vCPU-minutes."]}}